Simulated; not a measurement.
{"subject": "A step of wet etching: the In–N bond of InCl₂(H₂O)–NH₂, attacked in water by HF, with 3 further water molecules", "context": "The cluster is a free molecule that stands for one site of InN, with no lattice to hold it. A metal starts with at most four neighbours here, fewer than it has in many solids, and so may react far more easily than its film. Its levels include its uptake of water, which is taken to be fast, so they aren't like for like with a nonmetal's. It can take up only the case's own few waters, which it shares with any second metal, so it may still have too few. The etchant is met in dilute HF. Clusters and etchants are crossed systematically, so this needn't be a workable etch, and one step's rate isn't a film's etch rate.", "cluster_smiles": "[OH2]->[In:1]([Cl])([Cl])[NH2:2]", "etchant_smiles": "[FH:3]", "numbered_atoms": "1 is the centre, 2 leaves it, and 3 or an atom like it attacks. Protons on N, O, S and halogens are free to move, so the names are of the starting forms.", "total_charge": 0, "method": {"search": "A learned potential (OrbMol-v2), with a correction for the solvent that we fitted to DFT, searched at random for the complexes, intermediates and saddles, with protons passing directly or by way of the other molecules. It kept only paths on which the named etchant breaks the named bond, though a water may bind the centre too, and which leave the cluster's other bonds whole. So an attack by another of the molecules, on another bond or on a capping group may be faster. Most of that search ran on a quicker network that we taught to copy the potential, which then refined the lowest. A second search tried more of the waters on each metal, and other ways of sharing them and their protons, at the minima and saddles of the likelier paths, and a third did so again at those that then seemed to decide the barrier. DFT converged those that seemed clearly lower, and ωB97M-V chose among them. B3LYP-D4 binds each of a metal's ligands about 10 kJ/mol more weakly than ωB97M-V. That, and its liking for H₃O⁺, were then allowed for in choosing those forms, the paths and the side wells. All structures are closed shells, so no path by way of radicals, or of the solid's own electrons and holes, was searched.", "structures_and_vibrations": "B3LYP-D4 in PySCF, in a C-PCM continuum of water with SMD's radii (but at least 2 Å for metals), then converged the lowest candidates, followed each saddle downhill to both its ends by relaxations in short steps, and gave the vibrations, by differences of its forces. Its basis is def2-SVP on H to F, and def2-TZVP on heavier atoms without the main groups' f functions, with diffuse functions on N, chalcogens and halogens. Every structure, vibration and energy here is from DFT or beyond. ", "energies": "Final energies are single points by PySCF, in the def2-TZVPD basis with density fitting, in SMD's continuum of water at 25 °C, with SMD18's radii for Br and I and at least 2 Å for each metal. Elements past Kr have def2's scalar-relativistic core potentials, and there is no other relativity, no spin–orbit coupling and no counterpoise correction. The second continuum is C-PCM, with 1.2 times the van der Waals radii (1.32 Å for H, and at least 2.4 Å for metals) and no surface tensions. The values in a vacuum are on the same structures. There most ions with two or more negative charges don't bind their last electrons, which only the basis holds in. CCSD(T) is a composite estimate of its basis limit in a vacuum, with ωB97M-V's solvation energy added: Hartree–Fock in quadruple zeta, MP2's correlation extrapolated from triple and quadruple zeta (both by PySCF), and Psi4's DLPNO-CCSD(T) less its local MP2 in triple zeta, with its normal cut-offs, but for a tight one on pairs and looser ones on triples. The bases are jun-cc-pV(n+d)Z for H, B to F and Al to Cl, cc-pwCVnZ for the d block, and aug-cc-pwCVnZ less its highest diffuse shell for the heavier p block, with core potentials from Cu on. The d block's outer cores and the heavier p block's d shells are correlated, and other cores are frozen. On 14 small reactions of ours, the local approximation was 0.014 eV (0.6% of their mean size) from canonical CCSD(T) on average, and at most 0.04 eV (3%), and bound every complex a little too weakly.", "charges_and_bond_orders": "Charges, Wiberg's bond orders (both in intrinsic atomic orbitals) and frontier levels are ωB97M-V's in SMD. Atoms are numbered by their lines in that point's own structure, and angles are in degrees.", "free_energies": "A free energy adds to each method's energy the zero-point and thermal terms of a rigid rotor and harmonic oscillator, with Grimme's free-rotor entropy for soft modes, at 1 mol/L. Each state is the lowest arrangement that was found for it, with no symmetry number or entropy of conformers, so values are for one bond. Changes of conformer and of hydrogen bonds, the moves of protons away from an intermediate's centre or within the reactants' and products' complexes, and a metal's uptake of water are all taken to be fast.", "barriers_and_rates": "The barrier is the largest rise in free energy along the path, from the separate reactants, their complex, or any intermediate that is reached before that rise's top. B3LYP-D4, with estimated thermal terms, judges which minima off the path are so reached. But where such a minimum seemed deep enough to raise the barrier, and its way in lay within about 30 kJ/mol of that top, ωB97M-V at 25 °C settles it for all methods. Every method's barrier is along the path that is lowest by ωB97M-V, which needn't be its own lowest. Rates are Eyring's, with no tunnelling or recrossing. The continuum is that of pure water at 25 °C at every temperature, which is a rough stand-in for a hot or concentrated bath, and its own entropy is counted in the energy. Bringing molecules together costs a gas's entropy here, so a barrier from the separate reactants probably grows too fast with temperature, by roughly 15 kJ/mol in 100 K, and these rates give no reliable activation energy."}, "known_errors": "These calculations missed their check against measurements, in every method. On 31 measured rates of molecules in water, ωB97M-V's barriers are 13 kJ/mol (17%) off on average, which is over a hundredfold in rate. It orders 49 of 53 clearly different pairs of molecules' rates rightly, but its differences are about as far off as the measured ones are large. Against 19 etch rates of Si, Ge and their compounds, each taken as one site's barrier, it's 27 kJ/mol (30%) off, and orders only 16 of 21 clear pairs rightly, so it doesn't predict selectivities. Its 22 activation energies are 30 kJ/mol (51%) too low on average. No molecule tested an oxidation, fluoride's attack on Si, or any bond of Si or Ge but Si–O, and nothing tested HfO₂, ZrO₂, a low-k film or any III–V compound but AlN. For metals, ωB97M-V's barriers are 15 kJ/mol (29%) too low on average for eight exchanges on dissolved Al and Ga. Against nine etch rates of metals' oxides they are 44 (54%) too low, and order only 8 of 14 clear pairs rightly. In our own tests, three new searches in place of the one, with an earlier and less thorough way of following them up, moved 102 barriers by 4 kJ/mol (6%) on average, 13 of them by over 10, and by at most 26. Converging and vibrating the structures again in a triple-zeta basis on every atom moved 21 smaller cases' barriers by 1.2 kJ/mol (1.4%) on average, and by at most 4. The forces leave out the grid's response. Adding it, on a finer grid, moved 34 structures' free energies by 0.3 kJ/mol on average (0.4% of a typical barrier), and by at most 3.", "separate_reactants": {"about": "The zero of every level is the cluster alone at 1 mol/L, and the etchant together with its waters at 1 mol/L, each in the continuum. The cluster's form has NH₃(In) and OH(In) in place of the named form's NH₂(In) and OH₂(In), since none was found that is clearly lower by ωB97M-V. Its metal has taken up no more water there, so the other levels include any that it then binds.", "cluster": {"centre": "In2", "centre's_charge": 1.39, "centre's_neighbours": [{"atoms": "In2–N1", "group": "NH₃, which leaves", "length_ang": 2.212, "bond_order": 0.4, "charge": -0.82, "hydrogen_bonds_accepted": 0}, {"atoms": "In2–O3", "group": "OH", "length_ang": 2.044, "bond_order": 0.6, "charge": -0.99, "hydrogen_bonds_accepted": 0, "angle_from_the_leaving_atom": 104}, {"atoms": "In2–Cl4", "group": "Cl", "length_ang": 2.409, "bond_order": 0.71, "charge": -0.52, "hydrogen_bonds_accepted": 0, "angle_from_the_leaving_atom": 106}, {"atoms": "In2–Cl5", "group": "Cl", "length_ang": 2.409, "bond_order": 0.71, "charge": -0.53, "hydrogen_bonds_accepted": 0, "angle_from_the_leaving_atom": 106}], "highest_filled_eV": -10.708, "lowest_empty_eV": 0.014}, "etchant_with_its_waters": {"molecules": "HF + 3 H₂O", "highest_filled_eV": -11.694}}, "mechanism": "binding first: the metal takes a new group, beside its waters or in place of one, and the bond breaks afterwards", "lowest_path_found": [{"point": "the reactants' complex", "molecules": "InH₉NO₃Cl₂⁺ + F⁻ + H₂O", "free_energy_at_25_C_kJ_per_mol": {"ωB97M-V": -34.0, "PBE0-D3(BJ)": -23.5, "r²SCAN-D4": -40.0, "LC-ωPBE-D3(BJ)": -28.5, "ωB97M-V in C-PCM": -43.3}, "energy_without_thermal_terms_by_ωB97M-V_kJ_per_mol": -104.1, "centre": "In2", "centre's_charge": 1.35, "centre's_neighbours": [{"atoms": "In2–N5", "group": "NH₃, which leaves", "length_ang": 2.256, "bond_order": 0.35, "charge": -0.81, "hydrogen_bonds_accepted": 0}, {"atoms": "In2–O1", "group": "OH₂", "length_ang": 2.272, "bond_order": 0.27, "charge": -0.75, "hydrogen_bonds_accepted": 0, "angle_from_the_leaving_atom": 86}, {"atoms": "In2–Cl3", "group": "Cl", "length_ang": 2.471, "bond_order": 0.65, "charge": -0.57, "hydrogen_bonds_accepted": 0, "angle_from_the_leaving_atom": 96}, {"atoms": "In2–Cl4", "group": "Cl", "length_ang": 2.472, "bond_order": 0.64, "charge": -0.57, "hydrogen_bonds_accepted": 0, "angle_from_the_leaving_atom": 94}, {"atoms": "In2–O7", "group": "OH₂", "length_ang": 2.269, "bond_order": 0.29, "charge": -0.74, "hydrogen_bonds_accepted": 0, "angle_from_the_leaving_atom": 168}, {"atoms": "In2–O8", "group": "OH₂", "length_ang": 2.283, "bond_order": 0.27, "charge": -0.76, "hydrogen_bonds_accepted": 0, "angle_from_the_leaving_atom": 87}]}, {"point": "saddle 1", "what": "Between the two ends of its descents, In2–F6 forms.", "unstable_mode_per_cm": "85i", "that_mode_mostly_changes": ["In2–F6"], "free_energy_at_25_C_kJ_per_mol": {"ωB97M-V": 2.4, "PBE0-D3(BJ)": 7.3, "r²SCAN-D4": -3.5, "LC-ωPBE-D3(BJ)": 5.7, "ωB97M-V in C-PCM": -1.9}, "energy_without_thermal_terms_by_ωB97M-V_kJ_per_mol": -68.3, "centre": "In2", "centre's_charge": 1.34, "centre's_neighbours": [{"atoms": "In2–N5", "group": "NH₃, which leaves", "length_ang": 2.194, "bond_order": 0.41, "charge": -0.82, "hydrogen_bonds_accepted": 0}, {"atoms": "In2–O1", "group": "OH₂", "length_ang": 2.267, "bond_order": 0.29, "charge": -0.75, "hydrogen_bonds_accepted": 0, "angle_from_the_leaving_atom": 84}, {"atoms": "In2–Cl3", "group": "Cl", "length_ang": 2.42, "bond_order": 0.71, "charge": -0.53, "hydrogen_bonds_accepted": 0, "angle_from_the_leaving_atom": 108}, {"atoms": "In2–Cl4", "group": "Cl", "length_ang": 2.416, "bond_order": 0.72, "charge": -0.52, "hydrogen_bonds_accepted": 0, "angle_from_the_leaving_atom": 142}, {"atoms": "In2–F6", "group": "F", "length_ang": 3.038, "bond_order": 0.07, "charge": -0.71, "hydrogen_bonds_accepted": 3, "angle_from_the_leaving_atom": 60}, {"atoms": "In2–O7", "group": "OH₂", "length_ang": 2.276, "bond_order": 0.28, "charge": -0.75, "hydrogen_bonds_accepted": 0, "angle_from_the_leaving_atom": 84}]}, {"point": "intermediate 1", "what": "an intermediate with the bond whole, and a new group other than water on the metal", "molecules": "InH₇NO₂Cl₂F + 2 H₂O", "free_energy_at_25_C_kJ_per_mol": {"ωB97M-V": -41.2, "PBE0-D3(BJ)": -26.5, "r²SCAN-D4": -43.2, "LC-ωPBE-D3(BJ)": -32.1, "ωB97M-V in C-PCM": -54.0}, "energy_without_thermal_terms_by_ωB97M-V_kJ_per_mol": -110.5, "centre": "In2", "centre's_charge": 1.35, "centre's_neighbours": [{"atoms": "In2–N5", "group": "NH₃, which leaves", "length_ang": 2.26, "bond_order": 0.34, "charge": -0.81, "hydrogen_bonds_accepted": 0}, {"atoms": "In2–O1", "group": "OH₂", "length_ang": 2.315, "bond_order": 0.25, "charge": -0.74, "hydrogen_bonds_accepted": 0, "angle_from_the_leaving_atom": 83}, {"atoms": "In2–Cl3", "group": "Cl", "length_ang": 2.48, "bond_order": 0.63, "charge": -0.58, "hydrogen_bonds_accepted": 0, "angle_from_the_leaving_atom": 93}, {"atoms": "In2–Cl4", "group": "Cl", "length_ang": 2.479, "bond_order": 0.63, "charge": -0.58, "hydrogen_bonds_accepted": 0, "angle_from_the_leaving_atom": 93}, {"atoms": "In2–F6", "group": "F", "length_ang": 2.099, "bond_order": 0.38, "charge": -0.67, "hydrogen_bonds_accepted": 1, "angle_from_the_leaving_atom": 167}, {"atoms": "In2–O8", "group": "OH₂", "length_ang": 2.313, "bond_order": 0.25, "charge": -0.74, "hydrogen_bonds_accepted": 0, "angle_from_the_leaving_atom": 84}]}, {"point": "saddle 2", "what": "Between the two ends of its descents, In2–N5 breaks.", "unstable_mode_per_cm": "146i", "that_mode_mostly_changes": ["In2–N5"], "free_energy_at_25_C_kJ_per_mol": {"ωB97M-V": 19.5, "PBE0-D3(BJ)": 30.7, "r²SCAN-D4": 16.4, "LC-ωPBE-D3(BJ)": 30.2, "ωB97M-V in C-PCM": 10.9}, "energy_without_thermal_terms_by_ωB97M-V_kJ_per_mol": -47.0, "centre": "In2", "centre's_charge": 1.36, "centre's_neighbours": [{"atoms": "In2–N5", "group": "NH₃, which leaves", "length_ang": 3.038, "bond_order": 0.09, "charge": -0.84, "hydrogen_bonds_accepted": 1}, {"atoms": "In2–O1", "group": "OH₂", "length_ang": 2.294, "bond_order": 0.27, "charge": -0.73, "hydrogen_bonds_accepted": 0, "angle_from_the_leaving_atom": 81}, {"atoms": "In2–Cl3", "group": "Cl", "length_ang": 2.425, "bond_order": 0.7, "charge": -0.53, "hydrogen_bonds_accepted": 0, "angle_from_the_leaving_atom": 82}, {"atoms": "In2–Cl4", "group": "Cl", "length_ang": 2.446, "bond_order": 0.68, "charge": -0.54, "hydrogen_bonds_accepted": 0, "angle_from_the_leaving_atom": 90}, {"atoms": "In2–F6", "group": "F", "length_ang": 2.066, "bond_order": 0.41, "charge": -0.67, "hydrogen_bonds_accepted": 1, "angle_from_the_leaving_atom": 161}, {"atoms": "In2–O8", "group": "OH₂", "length_ang": 2.216, "bond_order": 0.31, "charge": -0.74, "hydrogen_bonds_accepted": 0, "angle_from_the_leaving_atom": 61}]}, {"point": "the products' complex", "molecules": "InH₅O₃Cl₂F⁻ + NH₄⁺ + H₂O", "free_energy_at_25_C_kJ_per_mol": {"ωB97M-V": -18.0, "PBE0-D3(BJ)": -3.2, "r²SCAN-D4": -24.8, "LC-ωPBE-D3(BJ)": -8.2, "ωB97M-V in C-PCM": -32.6}, "energy_without_thermal_terms_by_ωB97M-V_kJ_per_mol": -83.7, "centre": "In2", "centre's_charge": 1.34, "centre's_neighbours": [{"atoms": "In2–N5", "group": "NH₄, which leaves", "length_ang": 4.04, "bond_order": 0, "charge": -0.63, "hydrogen_bonds_accepted": 0}, {"atoms": "In2–O1", "group": "OH", "length_ang": 2.113, "bond_order": 0.46, "charge": -0.95, "hydrogen_bonds_accepted": 1}, {"atoms": "In2–Cl3", "group": "Cl", "length_ang": 2.478, "bond_order": 0.63, "charge": -0.57, "hydrogen_bonds_accepted": 0}, {"atoms": "In2–Cl4", "group": "Cl", "length_ang": 2.495, "bond_order": 0.62, "charge": -0.59, "hydrogen_bonds_accepted": 0}, {"atoms": "In2–F6", "group": "F", "length_ang": 2.127, "bond_order": 0.35, "charge": -0.69, "hydrogen_bonds_accepted": 1}, {"atoms": "In2–O8", "group": "OH₂", "length_ang": 2.349, "bond_order": 0.23, "charge": -0.74, "hydrogen_bonds_accepted": 0}, {"atoms": "In2–O9", "group": "OH₂", "length_ang": 2.362, "bond_order": 0.22, "charge": -0.73, "hydrogen_bonds_accepted": 0}]}], "barrier": {"at_25_C_kJ_per_mol": {"ωB97M-V": 60.7, "PBE0-D3(BJ)": 57.2, "r²SCAN-D4": 59.6, "LC-ωPBE-D3(BJ)": 62.2, "ωB97M-V in C-PCM": 64.9}, "range_over_the_methods_kJ_per_mol": 7.7, "that_range_as_percent_of_ωB97M-V's_barrier": 13, "by_ωB97M-V_it_runs": "from intermediate 1 to saddle 2", "its_parts_by_ωB97M-V_kJ_per_mol": {"energy_in_a_vacuum": 43.6, "the_continuum": 19.9, "zero_point_energy": -3.6, "thermal_enthalpy": -1.2, "minus_T_times_entropy": 2.1}, "the_same_rise_by_the_structures'_B3LYP-D4_kJ_per_mol": 59.5}, "rates": [{"celsius": 25, "barrier_by_ωB97M-V_kJ_per_mol": 60.7, "log10_of_the_rate_per_second_with_1_mol_per_L_of_etchant": {"ωB97M-V": 2.2, "PBE0-D3(BJ)": 2.8, "r²SCAN-D4": 2.4, "LC-ωPBE-D3(BJ)": 1.9, "ωB97M-V in C-PCM": 1.4}}, {"celsius": 80, "barrier_by_ωB97M-V_kJ_per_mol": 61.2, "log10_of_the_rate_per_second_with_1_mol_per_L_of_etchant": {"ωB97M-V": 3.8, "PBE0-D3(BJ)": 4.3, "r²SCAN-D4": 4.0, "LC-ωPBE-D3(BJ)": 3.6, "ωB97M-V in C-PCM": 3.2}}], "net_reaction": {"about": "That bond's reaction with the neutral reagent, between separate molecules in the continuum with no explicit water, each at 1 mol/L but for water, which is pure. The form of [NH2][In](<-[OH2])([Cl])[Cl] that is used has NH₃(In) and OH(In) in place of the named form's NH₂(In) and OH₂(In), since none was found that is clearly lower by ωB97M-V. Against eight measured equilibria, ωB97M-V's net reactions are 28 kJ/mol (109%) too favourable for the four in which HF replaces a borate's OH, and 6 (47%) off on average for the rest. Against the NBS tables (Wagman et al., J. Phys. Chem. Ref. Data 11, Suppl. 2, 1982), ωB97M-V in SMD hydrates a lone HF 14 kJ/mol (43%) too weakly, and a water 4 kJ/mol (16%) too strongly, which by itself makes the side with HF too high.", "smiles": "F + [NH2][In](<-[OH2])([Cl])[Cl] >> N + [OH2]->[In]([F])([Cl])[Cl]", "free_energy_at_25_C_kJ_per_mol": {"ωB97M-V": 7.2, "PBE0-D3(BJ)": 12.6, "r²SCAN-D4": 6.9, "LC-ωPBE-D3(BJ)": 10.5, "CCSD(T)": 10.8, "ωB97M-V in C-PCM": 15.5}, "energy_without_thermal_terms_by_ωB97M-V_kJ_per_mol": 11.0}, "starts_in_the_search": 10645, "series": ["InCl₂(H₂O) bound to an element of group V, in which what changes is the group that leaves", "InCl₂(H₂O)–NH₂ with each etchant"], "structures_ang": {"the separate cluster": ["N 1.409 0.101 0.429", "In -0.734 -0.226 -0.012", "O -1.069 0.912 -1.676", "Cl -1.932 0.441 1.968", "Cl -0.976 -2.603 -0.320", "H 1.717 -0.446 1.240", "H 1.602 1.088 0.631", "H 1.998 -0.170 -0.366", "H -2.014 0.902 -1.893"], "the reactants' complex": ["O -0.780 0.269 -1.344", "In 1.134 0.532 -0.148", "Cl 1.612 2.574 -1.455", "Cl 3.070 0.504 1.388", "N 2.067 -0.901 -1.618", "F -1.522 -0.245 2.333", "O -0.142 1.648 1.361", "O 0.266 -1.306 0.890", "O -2.924 -0.114 0.148", "H -0.970 1.033 -1.913", "H -1.617 0.114 -0.801", "H 2.166 -1.838 -1.217", "H 1.498 -0.993 -2.465", "H -2.489 -0.212 1.040", "H -0.751 0.987 1.830", "H -0.726 2.308 0.952", "H 0.925 -1.789 1.414", "H 3.000 -0.593 -1.907", "H -0.457 -1.016 1.537", "H -3.361 -0.961 -0.026"], "saddle 1": ["O 0.885 2.217 -0.701", "In 0.385 0.801 0.998", "Cl 0.286 2.493 2.726", "Cl 2.594 -0.178 0.970", "N -1.579 0.682 0.028", "F -0.069 -1.195 -1.246", "O -0.437 -0.883 2.291", "O 0.926 0.605 -2.747", "O -0.487 -2.883 0.613", "H 1.739 2.668 -0.595", "H 0.943 1.685 -1.562", "H -1.851 1.546 -0.448", "H -2.331 0.416 0.669", "H -0.284 -2.288 -0.173", "H -0.450 -1.736 1.744", "H 0.101 -1.069 3.078", "H 0.523 -0.157 -2.226", "H -1.447 -0.066 -0.672", "H 0.281 0.824 -3.436", "H 0.272 -3.482 0.691"], "intermediate 1": ["O 0.763 1.352 -0.242", "In -0.306 -0.339 -1.409", "Cl -0.673 1.263 -3.266", "Cl -1.258 -2.422 -2.357", "N 1.790 -0.845 -2.086", "F -2.038 0.200 -0.352", "O -2.208 0.817 2.191", "O 0.295 -1.536 0.476", "O 0.441 0.458 2.272", "H 0.346 2.219 -0.371", "H 0.739 1.181 0.736", "H 2.430 -0.059 -1.945", "H 2.167 -1.644 -1.570", "H 0.913 0.582 3.109", "H -2.195 0.615 1.218", "H -2.524 1.731 2.258", "H 0.386 -0.939 1.265", "H 1.814 -1.084 -3.081", "H -0.362 -2.207 0.725", "H -0.521 0.658 2.432"], "saddle 2": ["O -1.097 0.839 0.780", "In -0.791 -1.275 -0.056", "Cl -2.522 -1.950 1.504", "Cl -0.057 -3.492 -0.783", "N 0.933 -1.496 2.435", "F -1.561 -0.602 -1.851", "O -0.299 1.438 -3.007", "O 1.305 -0.564 -0.150", "O 0.830 2.038 -0.646", "H -0.484 1.479 0.332", "H -1.998 1.177 0.644", "H 0.311 -0.956 3.040", "H 0.677 -2.480 2.551", "H 1.352 2.851 -0.584", "H -0.959 2.058 -3.352", "H -0.819 0.684 -2.636", "H 1.483 -0.745 0.811", "H 1.873 -1.400 2.830", "H 1.348 0.419 -0.291", "H 0.474 1.977 -1.573"], "the products' complex": ["O 1.090 -1.188 -0.047", "In -0.764 -0.985 0.944", "Cl -3.168 -0.696 1.471", "Cl -0.233 -2.662 2.713", "N 2.145 1.068 -0.965", "F -0.174 0.746 2.029", "O -0.010 2.573 0.189", "O -1.186 0.389 -0.914", "O -1.500 -2.620 -0.594", "H 1.703 -1.687 0.513", "H 1.761 0.127 -0.590", "H 1.520 1.826 -0.637", "H 3.096 1.231 -0.619", "H -2.182 -3.222 -0.254", "H -0.398 3.438 0.386", "H -0.072 2.028 1.019", "H -2.137 0.462 -1.094", "H 2.162 1.061 -1.990", "H -0.886 1.306 -0.687", "H -0.766 -3.193 -0.874"]}, "run_times": ["search by a learned potential (OrbMol-v2) plus a model of solvation, 7 runs (9 to 20 atoms): 28 to 970 s each on 16 vCPUs (AMD EPYC, Intel Xeon).", "convergence of saddles, with the descents to their ends, by B3LYP-D4 in C-PCM water, in PySCF, 2 runs (20 atoms): 303 to 421 s each on 8 vCPUs (AMD EPYC).", "relaxation of the lowest candidates by B3LYP-D4 in C-PCM water, in PySCF, 4 runs (20 atoms): 218 to 369 s each on 8 vCPUs (AMD EPYC, Intel Xeon).", "vibrations by B3LYP-D4 in C-PCM water, in PySCF, 6 runs (20 atoms): 344 to 566 s each on 16 vCPUs (AMD EPYC).", "def2-TZVPD single points in PySCF, in four functionals in SMD water, and in ωB97M-V also in C-PCM and a vacuum, 12 runs (2 to 20 atoms): 11 to 592 s each on 4 vCPUs (AMD EPYC, Intel Xeon).", "search by a learned potential (OrbMol-v2) plus a model of solvation, 4 runs (2 to 9 atoms): 11 to 190 s each on 4 vCPUs (AMD EPYC).", "relaxation of the lowest candidates by B3LYP-D4 in C-PCM water, in PySCF, 9 runs (2 to 11 atoms): 12 to 151 s each on 4 vCPUs (AMD EPYC, Intel Xeon).", "vibrations by B3LYP-D4 in C-PCM water, in PySCF, 6 runs (2 to 11 atoms): 7 to 158 s each on 4 vCPUs (AMD EPYC, Intel Xeon)."]}